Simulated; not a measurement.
{"formula": "BaS3O9", "space_group": "P2_1", "property": "spontaneous polarisation and its reversal", "method": {"name": "r²SCAN, by the Berry phase along a path from a relaxed non-polar structure, at 0 K", "program": "The DFT code, with our own scripts for that structure, the path, the branch and the barrier", "known_error": "No measurement tests this route's polarisation, but those of 22 ferroelectric phases were typically 28% from the measured ones in our tests."}, "notes": ["The polarisation by this route is the change from the reference, a non-polar structure halfway to the reversed crystal, on the one branch that the Berry phase follows over 7 points of a path from there to the crystal, which are interpolated and not relaxed. It is the charge that this route carries, and one that moves other atoms, or turns whole molecules, can give another size or the opposite sign.", "The reference was relaxed with its symmetry held, and is given with its own axes, origin and order of sites.", "The search went on to far references, which take a large shear, or a shift of over 1.2 Å for some atom or 0.56 Å as a root mean square.", "Of six far references that were found, DFT was given only the one that a learned potential, PET-OMat, chose after relaxing each itself. No value here is the potential's.", "References were sought only in the crystal's primitive cell. An antipolar order that needs a larger cell wasn't tried, and could lie far lower, even below the crystal.", "The remaining notes are on the crystal's structure and ground state.", "The gap in r²SCAN is typically 20 to 30% too narrow, by our tests."], "caution": "Some of these results are doubtful; see the notes after them.", "values": {"spontaneous_polarisation_μC_per_cm2": null, "switching_barrier_upper_bound_meV_per_atom": 134, "polar_well_depth_upper_bound_meV_per_atom": 128, "ideal_switching_field_upper_bound_MV_per_cm": null, "polarisation_by_this_route_μC_per_cm2": 11.8, "its_components_along_the_axes_μC_per_cm2": {"b": -11.8}, "quanta_between_branches_μC_per_cm2": {"b": 30.7}, "shifts_along_the_polarisation_Å": {"Ba": 0.57, "S1": -0.5, "S2": 0.45, "S3": 0.39, "O1": -0.73, "O2": 0.14, "O3": -0.49, "O4": 0.43, "O5": -0.19, "O6": -0.18, "O7": 0.4, "O8": 0.74, "O9": -0.13}, "reference_band_gap_eV": 2.21, "reference_energy_above_the_crystal_meV_per_atom": 128, "reference_structure": {"space_group": "P2_1/m", "cell": {"a": 7.658, "b": 7.086, "c": 8.203, "beta": 106.63}, "sites": [["Ba", "2e", 0.1824, 0.25, 0.3116], ["S", "2e", 0.0663, 0.25, 0.7826], ["S", "2e", 0.5917, 0.25, 0.968], ["S", "2e", 0.7311, 0.25, 0.4319], ["O", "2e", 0.1745, 0.25, 0.6678], ["O", "2e", 0.5317, 0.25, 0.3678], ["O", "2e", 0.812, 0.25, 0.2872], ["O", "4f", 0.0341, 0.0789, 0.8608], ["O", "4f", 0.2025, 0.5825, 0.459], ["O", "4f", 0.3475, 0.5767, 0.0911]]}}, "structure": {"cell": {"a": 8.088, "b": 7.867, "c": 7.592, "beta": 121.82}, "sites": [["Ba", "2a", 0.2745, 0, 0.3227], ["S", "2a", 0.1066, 0.136, 0.7299], ["S", "2a", 0.2145, 0.5145, 0.2502], ["S", "2a", 0.3748, 0.5221, 0.8743], ["O", "2a", 0.0718, 0.4971, 0.3401], ["O", "2a", 0.0903, 0.5546, 0.0325], ["O", "2a", 0.0181, 0.3013, 0.7036], ["O", "2a", 0.3081, 0.6905, 0.795], ["O", "2a", 0.166, 0.0966, 0.5864], ["O", "2a", 0.2503, 0.0945, 0.944], ["O", "2a", 0.3083, 0.3498, 0.2993], ["O", "2a", 0.3533, 0.6497, 0.3688], ["O", "2a", 0.4278, 0.4149, 0.7565]], "relaxed_in": "r²SCAN", "starting_structure": "a calculated one from the Alexandria database"}, "ground_state": {"method": "r²SCAN", "program": "dft", "energy_above_hull_meV_per_atom": 3, "magnetic_order": "none"}, "notes_on_the_results": {"notes": ["The polarisation is given as this route's and not as the crystal's, since the route breaks covalent bonds of O and S, and so doesn't show that a field could reverse the crystal.", "The shifts of the crystal's sites run from the reference to the crystal, and are measured from the mean of the O atoms. The largest shift in any direction is 1.10 Å, of Ba.", "The path has a hump, 66% of the way from the crystal to the reference. It may be far smaller or absent on a better path, and another route could be easier. Without the hump, the barrier would be the reference's own height.", "No switching field is given, since the polarisation, as interpolated over 4 even steps, grows only slowly along part of the path, or falls there.", "The path has a gap at every point that was calculated.", "A far one, in space group C222_1, lies 266 meV per atom above the crystal. It gives no polarisation, since on the way to it the gap closes, or falls under 0.15 eV, in r²SCAN (whose gaps are usually too narrow).", "The remaining notes are on the crystal's structure and ground state.", "The crystal's relaxation moved far from the starting structure."]}, "run_times": {"this_property": ["r²SCAN relaxation, 5 runs (26 atoms): from 9 s (24 k-points, 3 steps) to 32 s (3×3×3 k-mesh, 22 steps) on 16 vCPUs (AMD EPYC), summing to 98 s.", "r²SCAN single point with band energies, 5 runs (26 atoms): from 12 s (24 k-points, bands at 26 k-points) to 23 s (72 k-points, bands at 59 k-points) on 16 vCPUs (AMD EPYC), summing to 88 s.", "r²SCAN single point with Berry-phase polarisation, 13 runs (26 atoms, 5×5×5 k-mesh): 13 to 23 s each on 16 vCPUs (AMD EPYC), summing to 4.1 min.", "The learned potential PET-OMat, screening of polarisation-switching paths (26 atoms, 6 paths): 63 s on 4 vCPUs (AMD EPYC).", "r²SCAN single point (26 atoms, 90 k-points): 14 s on 16 vCPUs (AMD EPYC).", "r²SCAN single point with Berry-phase polarisation, stopped by an error, 2 runs (26 atoms, 5×5×5 k-mesh): 69 to 78 s each on 16 vCPUs (AMD EPYC).", "Together these used 2.7 vCPU-hours."]}}